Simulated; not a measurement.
{"film": "amorphous In–Ga oxide (In:Ga = 2:1)", "defect": "none", "method": "Plane-wave PAW DFT in VASP 6.6.1, with the potentials In_d, Ga_d_GW, Zn, O and H, at 450 eV, in a periodic amorphous cell of about 72 metal atoms, made self-consistent at the one k-point (¼, ¼, ¼). Each run begins with a rough one in PBEsol, which in a charged cell gives a BRMIX warning, as it starts from neutral atoms. Every run is a single point at a structure that r²SCAN relaxed in our DFT code, in a cell that a learned potential had quenched. r²SCAN and LAK are meta-GGAs, and HSE06 is a screened hybrid. A quadrupole coupling, as NMR sees it, is C_Q = eQV_zz/h, where V_zz is the largest principal value in size of the electric field gradient at the nucleus, with the atoms at rest and no spin. η is that tensor's asymmetry, from 0 to 1, and near 1 the sign of C_Q means little. Q is 2.85783 for ²H, −25.58 for ¹⁷O, 772 for ¹¹⁵In, 107 for ⁷¹Ga and 122 for ⁶⁷Zn, in mb (Pyykkö, Mol. Phys. 116, 1328, 2018), the last good to 8%. The cores are frozen, so their polarisation is left out. Semicore r²SCAN frees the s and p shells under the metals' d shells, with their _sv_GW potentials at 520 eV. In, Ga and Zn count as bonded to O within 2.65, 2.35 and 2.5 Å, and to H within 2.45, 2.2 and 2.25, and H to O within 1.3.", "film's_making": "The film is modelled by 8 cubic, periodic and stoichiometric cells of 180 atoms, with no surface and no hydrogen of their own. A learned potential cooled each from a melt, at 10 K/ps from 1,900 to 700 K, at no pressure. r²SCAN relaxed the cells to zero pressure, though a cube keeps a shear stress of about 1 GPa, and aged them: it put a vacancy (neutral, and +2) or a proton at each O, or a hydride beside each metal atom, relaxed, undid that and relaxed again, and kept any form that was over 0.04 eV lower with no O–O or metal–metal bond. A wider search can still find lower ones. A sputtered or ALD film isn't made so, and its structure may differ.", "known_errors": "Against PySCF's r²SCAN with all electrons in 11 small molecules, the gradients at In, Ga and Zn were on average 10 to 12% too small with the usual potentials, and 2 to 4% with semicore ones, which free the next s and p shells. With either they were about 4% too small at O, and 3% too large at H. In four cells of amorphous InGaZnO₄, semicore potentials raised In's by 10%, Ga's by 9% and Zn's by 4%. No value here is corrected for that. In five defects' cells with the usual potentials, a cutoff of 600 eV or four k-points moved an element's in r²SCAN by under 1% on average. No larger cell was tried, and no second code has repeated a film.", "lab_check": "Against seven measured couplings of Zn, Ga and O in crystalline oxides and hydroxides, r²SCAN's median miss was 20%, which misses our bar of 15%, LAK's 20% and HSE06's 18%. r²SCAN's were 20 to 26% too small at three Ga, 43% at the one Zn, and up to 17% too large at three O. With semicore potentials, which we tried afterwards, its median miss was 18%. We found none at In or H, or in a film.", "series": "Quadrupole couplings: perfect cells of amorphous In–Ga oxide (In:Ga = 2:1)", "cell": {"name": "cell 3", "atoms": "In48 Ga24 O108", "side_Å": 13.19, "film's_density_g/cm³": 6.44}, "¹¹⁵In": {"columns": "the atom (and its neighbours), its shortest and longest bonds in Å, C_Q in MHz in r²SCAN, LAK, HSE06 and semicore r²SCAN, and η in r²SCAN", "rows": ["0 (6 O) 2.08 2.41 313 310 329 359 0.79", "1 (6 O) 2.10 2.60 117 116 125 134 0.46", "2 (6 O) 2.10 2.56 92 91 96 100 0.74", "3 (6 O) 2.12 2.36 181 179 191 206 0.24", "4 (7 O) 2.13 2.43 -150 -148 -159 -163 0.86", "5 (6 O) 2.12 2.32 -228 -226 -241 -250 0.29", "6 (5 O) 2.04 2.18 251 248 260 278 0.32", "7 (5 O) 2.05 2.41 -338 -336 -358 -371 0.83", "8 (6 O) 2.05 2.54 -234 -231 -248 -258 0.58", "9 (5 O) 2.07 2.22 -161 -160 -169 -175 0.36", "10 (5 O) 2.05 2.31 124 121 130 134 0.82", "11 (6 O) 2.16 2.24 -63 -63 -66 -85 0.45", "12 (5 O) 2.11 2.24 131 130 135 160 0.66", "13 (6 O) 2.11 2.29 133 130 140 149 0.85", "14 (5 O) 2.12 2.25 -162 -160 -170 178 0.90", "15 (6 O) 2.09 2.65 -184 -182 -193 -185 0.88", "16 (5 O) 2.08 2.18 227 225 237 240 0.06", "17 (6 O) 2.09 2.31 -121 -118 -129 -136 0.41", "18 (5 O) 2.08 2.27 337 333 354 377 0.11", "19 (6 O) 2.06 2.47 257 255 271 271 0.90", "20 (6 O) 2.10 2.24 119 118 125 136 0.30", "21 (6 O) 2.12 2.63 -194 -192 -204 -216 0.87", "22 (6 O) 2.13 2.38 -94 -93 -98 -91 0.43", "23 (6 O) 2.06 2.36 306 305 321 338 0.58", "24 (6 O) 2.06 2.26 -188 -186 -198 -199 0.34", "25 (6 O) 2.08 2.56 -182 -181 -190 -194 0.58", "26 (6 O) 2.13 2.33 145 144 152 158 0.49", "27 (5 O) 2.04 2.31 179 176 189 191 0.84", "28 (5 O) 2.05 2.34 -260 -259 -275 -287 0.79", "29 (5 O) 2.03 2.30 -356 -354 -377 -379 0.65", "30 (5 O) 2.09 2.21 208 206 219 231 0.81", "31 (6 O) 2.15 2.52 136 133 143 -150 0.97", "32 (6 O) 2.09 2.40 -180 -178 -188 -200 0.30", "33 (6 O) 2.08 2.39 -139 -137 -145 -129 0.74", "34 (5 O) 2.06 2.47 341 336 358 372 0.70", "35 (5 O) 2.08 2.24 153 150 160 164 0.29", "36 (6 O) 2.09 2.28 131 131 136 144 0.71", "37 (6 O) 2.06 2.23 -168 -167 -178 -182 0.61", "38 (5 O) 2.04 2.24 -163 -162 -173 -177 0.49", "39 (6 O) 2.12 2.36 -178 -178 -189 -199 0.97", "40 (6 O) 2.14 2.43 164 162 174 188 0.63", "41 (6 O) 2.06 2.53 -176 -174 -188 195 0.98", "42 (6 O) 2.11 2.22 121 120 129 131 0.61", "43 (6 O) 2.09 2.52 336 332 353 380 0.59", "44 (6 O) 2.06 2.30 -94 -93 -99 -90 0.51", "45 (5 O) 2.04 2.16 346 342 363 379 0.46", "46 (6 O) 2.11 2.26 149 147 155 154 0.73", "47 (5 O) 2.05 2.23 104 102 109 116 0.56"], "mean_size_of_C_Q_MHz": {"all": {"r²SCAN": 190, "LAK": 188, "HSE06": 200, "semicore r²SCAN": 208}, "the 17 with 5 O": {"r²SCAN": 226, "LAK": 224, "HSE06": 237, "semicore r²SCAN": 248}, "the 30 with 6 O": {"r²SCAN": 171, "LAK": 169, "HSE06": 180, "semicore r²SCAN": 187}}}, "⁷¹Ga": {"columns": "the atom (and its neighbours), its shortest and longest bonds in Å, C_Q in MHz in r²SCAN, LAK, HSE06 and semicore r²SCAN, and η in r²SCAN", "rows": ["48 (5 O) 1.87 2.25 15.4 15.7 16.0 16.7 0.47", "49 (6 O) 1.90 2.03 -10.5 -10.6 -10.8 -11.0 0.50", "50 (4 O) 1.79 2.01 28.8 28.8 29.6 31.1 0.42", "51 (5 O) 1.86 2.18 15.4 15.5 15.9 16.2 0.29", "52 (4 O) 1.81 1.95 -10.7 -10.8 -11.1 -11.9 0.77", "53 (4 O) 1.81 1.83 17.8 17.8 18.5 19.4 0.72", "54 (4 O) 1.84 1.89 -10.0 -10.1 -10.5 -11.1 0.48", "55 (4 O) 1.81 1.92 18.6 18.9 19.2 19.5 0.57", "56 (4 O) 1.83 1.90 -18.1 -18.0 -18.7 -19.0 0.64", "57 (5 O) 1.83 2.29 27.0 27.3 27.6 28.9 0.42", "58 (4 O) 1.84 1.87 17.8 17.8 18.5 19.6 0.46", "59 (5 O) 1.89 2.00 15.1 15.2 15.5 16.5 0.70", "60 (5 O) 1.84 2.16 -26.4 -26.7 -27.5 -28.7 0.26", "61 (4 O) 1.83 1.89 16.0 16.2 16.6 17.2 0.33", "62 (4 O) 1.79 1.89 -22.5 -22.4 -23.5 -24.5 0.47", "63 (5 O) 1.89 2.10 24.5 24.6 25.2 26.7 0.34", "64 (6 O) 1.85 2.13 -13.0 -13.2 -13.2 -13.8 0.89", "65 (5 O) 1.82 2.19 -26.7 -26.9 -27.7 -28.9 0.59", "66 (5 O) 1.84 2.03 -16.6 -16.7 -17.1 -17.9 0.48", "67 (4 O) 1.82 1.92 20.6 20.8 21.4 22.5 0.24", "68 (4 O) 1.83 1.89 -16.0 -16.2 -16.8 -18.0 0.45", "69 (5 O) 1.85 2.00 -16.5 -16.5 -17.0 -18.5 0.88", "70 (5 O) 1.86 2.06 25.8 25.9 26.4 27.8 0.53", "71 (4 O) 1.80 1.88 22.2 22.2 22.9 24.5 0.65"], "mean_size_of_C_Q_MHz": {"all": {"r²SCAN": 18.8, "LAK": 18.9, "HSE06": 19.5, "semicore r²SCAN": 20.4}, "the 12 with 4 O": {"r²SCAN": 18.3, "LAK": 18.3, "HSE06": 18.9, "semicore r²SCAN": 19.8}, "the 10 with 5 O": {"r²SCAN": 20.9, "LAK": 21.1, "HSE06": 21.6, "semicore r²SCAN": 22.7}}}, "¹⁷O": {"columns": "the atom (and its neighbours), its shortest and longest bonds in Å, C_Q in MHz in r²SCAN, LAK, HSE06 and semicore r²SCAN, and η in r²SCAN", "rows": ["72 (In3Ga2) 2.06 2.54 -2.47 -2.38 -2.56 -2.45 0.82", "73 (In2Ga) 1.80 2.32 4.54 4.21 4.78 4.56 0.20", "74 (In3Ga) 1.94 2.27 2.01 1.90 2.06 2.00 0.94", "75 (In3Ga) 1.98 2.53 3.88 3.69 4.03 3.87 0.27", "76 (In3Ga) 1.93 2.26 2.88 2.75 2.97 2.87 0.63", "77 (In3Ga) 1.86 2.56 4.19 3.92 4.41 4.19 0.84", "78 (In3Ga) 1.92 2.24 2.03 2.03 2.03 2.01 0.51", "79 (In5) 2.16 2.60 1.92 1.83 2.01 1.93 0.36", "80 (In3Ga) 1.81 2.63 3.13 2.91 3.28 3.12 0.52", "81 (In2Ga2) 1.87 2.47 3.41 -3.21 3.56 3.41 1.00", "82 (InGa2) 1.95 2.28 -4.66 -4.55 -4.73 -4.65 0.37", "83 (In4) 2.09 2.52 3.35 3.18 3.49 3.34 0.31", "84 (In4) 2.12 2.38 2.02 1.90 2.09 2.02 0.57", "85 (In2Ga) 1.91 2.20 3.97 3.72 4.18 3.96 0.67", "86 (In2Ga) 1.81 2.12 5.36 4.92 5.63 5.36 0.63", "87 (Ga3) 1.84 2.13 4.96 4.68 5.13 4.98 0.27", "88 (In2Ga) 1.84 2.15 3.76 3.41 4.03 3.77 0.58", "89 (In2Ga) 1.85 2.08 5.30 4.81 5.63 5.31 0.26", "90 (In2Ga) 2.01 2.11 3.51 3.24 3.69 3.51 0.84", "91 (In4) 2.10 2.33 2.75 2.64 2.85 2.74 0.41", "92 (In2Ga) 1.79 2.43 5.49 5.19 5.62 5.49 0.41", "93 (In3Ga) 2.12 2.34 -1.25 -1.15 -1.36 -1.27 0.57", "94 (InGa2) 1.85 2.09 6.05 5.63 6.30 6.07 0.22", "95 (In2Ga2) 1.88 2.21 -2.46 -2.40 -2.53 -2.44 0.35", "96 (In2Ga) 1.86 2.15 6.18 5.79 6.40 6.17 0.52", "97 (InGa2) 1.85 2.14 -2.85 -2.66 -2.97 -2.86 0.74", "98 (In4) 2.16 2.31 -2.50 -2.42 -2.58 -2.49 0.68", "99 (In2Ga) 1.92 2.14 3.55 3.30 3.76 3.54 0.25", "100 (In2Ga2) 1.97 2.18 -2.11 -2.05 -2.16 -2.10 0.34", "101 (In4) 2.13 2.32 3.17 3.00 3.27 3.15 0.49", "102 (InGa2) 1.84 2.10 4.62 4.36 4.78 4.63 0.28", "103 (InGa2) 1.85 2.15 3.06 2.83 3.20 3.07 0.75", "104 (InGa3) 1.95 2.34 -2.21 2.13 -2.32 -2.22 0.98", "105 (In2Ga) 1.79 2.13 5.09 4.73 5.32 5.10 0.74", "106 (In3Ga) 2.00 2.24 2.22 2.11 2.32 2.21 0.42", "107 (In2Ga2) 1.89 2.27 3.16 3.04 3.20 3.15 0.93", "108 (In3Ga) 2.08 2.25 1.55 1.40 1.71 1.54 0.61", "109 (InGa2) 1.85 2.26 3.03 2.83 3.16 3.03 0.82", "110 (In3Ga) 1.84 2.26 2.43 2.37 2.46 2.43 0.76", "111 (In3Ga) 2.03 2.65 4.20 3.90 4.42 4.20 0.25", "112 (In4) 2.19 2.30 1.67 1.54 1.82 1.67 0.37", "113 (In4) 2.11 2.52 -3.62 -3.37 -3.86 -3.60 0.37", "114 (In2Ga) 1.82 2.12 5.84 5.35 6.12 5.82 0.22", "115 (In2Ga) 1.82 2.17 4.52 4.11 4.80 4.52 0.32", "116 (InGa2) 1.83 2.19 6.21 5.79 6.43 6.21 0.37", "117 (In3Ga) 2.00 2.31 -1.64 -1.59 -1.70 -1.62 0.84", "118 (In4) 2.12 2.39 -3.25 -3.01 -3.44 -3.23 0.73", "119 (In2Ga) 1.84 2.13 3.03 2.82 3.14 3.03 0.52", "120 (In4) 2.06 2.36 2.60 2.47 2.67 2.60 0.62", "121 (In2Ga) 1.87 2.12 4.90 4.50 5.17 4.91 0.24", "122 (In4) 2.08 2.24 2.33 2.20 2.41 2.32 0.28", "123 (In2Ga) 1.92 2.13 4.73 4.35 4.99 4.74 0.41", "124 (In2Ga) 1.90 2.18 3.58 3.35 3.71 3.58 0.69", "125 (In3Ga) 1.85 2.36 1.66 1.55 1.78 1.66 0.90", "126 (In3Ga) 1.96 2.29 -2.50 -2.36 -2.60 -2.49 0.51", "127 (In3Ga) 1.90 2.56 3.09 2.98 3.19 3.08 0.52", "128 (In2Ga) 1.90 2.21 4.52 4.24 4.72 4.53 0.73", "129 (In4) 2.13 2.32 2.11 2.01 2.20 2.12 0.30", "130 (In2Ga) 1.85 2.16 5.06 4.62 5.37 5.07 0.09", "131 (In3Ga) 1.85 2.36 -2.60 -2.45 -2.70 -2.60 0.80", "132 (In2Ga) 1.83 2.22 5.13 4.84 5.31 5.14 0.66", "133 (InGa2) 1.89 2.12 5.41 5.04 5.60 5.41 0.34", "134 (In3Ga) 1.90 2.36 -1.40 -1.46 -1.34 -1.40 0.67", "135 (In2Ga) 1.83 2.15 3.64 3.48 3.76 3.64 0.48", "136 (In3Ga) 1.82 2.40 -1.44 -1.41 -1.47 -1.45 0.76", "137 (In4) 2.16 2.30 -1.96 -1.86 -2.09 -1.95 0.89", "138 (In2Ga) 1.86 2.07 5.25 4.92 5.45 5.23 0.24", "139 (In3Ga) 1.87 2.31 2.85 2.72 2.93 2.85 0.95", "140 (In3Ga) 1.83 2.26 -1.48 -1.37 -1.55 -1.49 0.59", "141 (In2Ga) 1.87 2.15 4.78 4.48 4.97 4.77 0.60", "142 (In2Ga) 1.84 2.11 -4.09 -3.79 -4.27 -4.09 0.96", "143 (In3Ga) 2.00 2.45 1.03 0.99 1.06 1.02 0.58", "144 (In2Ga2) 1.93 2.22 -2.31 -2.18 -2.42 -2.31 0.46", "145 (In3Ga) 2.14 2.29 2.88 2.60 3.11 2.88 0.39", "146 (In4) 2.13 2.27 2.80 2.69 2.93 2.80 0.96", "147 (In3Ga) 1.90 2.32 -1.91 -1.84 -1.95 -1.88 0.94", "148 (In3Ga) 1.83 2.26 -3.36 -3.27 -3.37 -3.37 0.66", "149 (In2Ga) 1.81 2.18 5.30 4.95 5.52 5.29 0.05", "150 (In3Ga) 1.87 2.43 3.52 3.39 3.60 3.51 0.28", "151 (In3) 2.06 2.28 6.38 5.98 6.68 6.39 0.32", "152 (Ga3) 1.85 2.02 3.99 3.73 4.16 3.99 0.45", "153 (InGa2) 1.83 2.12 4.76 4.44 4.99 4.77 0.15", "154 (In2Ga) 1.92 2.13 4.71 4.34 4.97 4.72 0.38", "155 (InGa2) 1.88 2.11 4.54 4.28 4.69 4.54 0.31", "156 (In3Ga) 2.04 2.25 2.09 1.92 2.26 2.07 0.95", "157 (In3) 2.05 2.11 4.84 4.46 5.08 4.83 0.41", "158 (In2Ga) 1.86 2.17 -4.41 -4.20 -4.56 -4.42 0.84", "159 (In3Ga) 1.89 2.32 2.55 2.41 2.63 2.53 0.34", "160 (In3) 2.04 2.31 5.53 5.12 5.82 5.53 0.52", "161 (In2Ga2) 1.89 2.28 -2.60 -2.49 2.70 -2.61 0.97", "162 (In2Ga) 1.83 2.20 -4.44 -4.22 -4.59 -4.44 0.92", "163 (In4) 2.17 2.24 -2.96 -2.81 -3.05 -2.95 0.40", "164 (In3) 2.07 2.12 6.32 5.88 6.61 6.30 0.07", "165 (In2Ga) 1.97 2.14 4.12 3.81 4.34 4.13 0.47", "166 (In4) 2.08 2.32 -0.65 -0.60 -0.69 -0.63 0.72", "167 (In3Ga) 2.03 2.28 -1.90 -1.85 -1.93 -1.89 0.58", "168 (In3Ga) 2.00 2.24 -1.90 -1.74 -2.03 -1.87 0.23", "169 (In3Ga) 1.97 2.22 1.61 1.61 1.60 1.61 0.88", "170 (In4) 2.12 2.25 2.70 2.56 2.82 2.68 0.95", "171 (In3Ga) 1.89 2.41 2.89 2.79 2.94 2.87 0.40", "172 (In2Ga) 1.86 2.06 4.87 4.48 5.13 4.86 0.15", "173 (In3) 2.09 2.16 4.65 4.27 4.96 4.65 0.54", "174 (In2Ga) 1.83 2.19 5.31 4.92 5.59 5.33 0.38", "175 (In3) 2.05 2.09 5.57 5.18 5.82 5.54 0.54", "176 (InGa2) 1.82 2.15 5.77 5.52 5.95 5.80 0.65", "177 (In3) 2.06 2.13 4.82 4.45 5.12 4.82 0.53", "178 (In2Ga) 1.87 2.19 3.57 3.36 3.66 3.58 0.54", "179 (Ga3) 1.83 1.93 6.92 6.52 7.12 6.95 0.35"], "mean_size_of_C_Q_MHz": {"all": {"r²SCAN": 3.56, "LAK": 3.34, "HSE06": 3.71, "semicore r²SCAN": 3.56}, "the 52 with 3 metals": {"r²SCAN": 4.76, "LAK": 4.44, "HSE06": 4.97, "semicore r²SCAN": 4.76}, "the 54 with 4 metals": {"r²SCAN": 2.46, "LAK": 2.34, "HSE06": 2.55, "semicore r²SCAN": 2.45}}}, "run_times": ["r²SCAN ground state, with core levels and field gradients, in VASP (180 atoms): 1,109 s on 16 vCPUs (AMD EPYC).", "LAK ground state, with core levels and field gradients, in VASP (180 atoms): 1,171 s on 16 vCPUs (AMD EPYC).", "HSE06 ground state, with core levels and field gradients, in VASP (180 atoms): 2,473 s on 16 vCPUs (AMD EPYC).", "semicore r²SCAN ground state, with core levels and field gradients, in VASP (180 atoms): 2,184 s on 16 vCPUs (AMD EPYC)."]}